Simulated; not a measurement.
{"formula": "Ag2Cd(CO3)2", "space_group": "R-3", "property": "orbital make-up of the electronic states", "method": {"name": "r²SCAN, with Löwdin's projections of the states", "program": "our DFT code", "known_error": "In our tests on 61 crystals, our DFT code and VASP agreed within 0.05 eV on a centre and 1 point on a share nine times in ten, but another choice of orbitals often changes a share by 10 to 60% of itself, and typically moves a centre by 0.1 eV, or by 0.3 for an early metal's d and 0.7 for a metal's p."}, "notes": ["Our DFT code projects the states on free atoms' orbitals, made orthogonal by Löwdin's method, and our own script averages over energy, so counts and shares are approximate.", "A shell's centre is the mean energy of the middle 80% of its filled states, over all its element's atoms, and its marks are the means around their 10% and 90% points. Its count includes its share of the bonds, so a formally empty shell has one too.", "What a shell has below the lowest energy that is counted, as in the 2s bands of N, O and F, is left out, so its count can be short.", "In our tests against measurement (in arXiv:1505.05245 and arXiv:2007.11150), r²SCAN put the d states of Zn and Cd 1.6 to 3.2 eV too high.", "Energies are from the valence-band top, and states are counted down to −12 eV, or −17 for Cd 4d. A shell may have gaps between its marks, so its centre is a mean and needn't be a level. Weight in a distant band can pull a mark far out, and the centre too.", "The shares of the highest filled and the lowest empty state are means over any states that are degenerate with them. Those within 0.3 eV can differ, since a flatter band nearby can outweigh that state.", "The remaining notes are on the crystal's structure and ground state.", "r²SCAN puts Cu's and Ag's filled d levels too high, so such a compound's gap is typically 0.8 to 1.5 eV too narrow, and can close."], "caution": "Some of these results are doubtful; see the notes after them.", "values": {"filled_shells": {"Ag 4d": {"electrons_per_atom": 9.9, "centre_eV": -1.65, "lower_mark_eV": -3.2, "upper_mark_eV": -0.5}, "Cd 4d": {"electrons_per_atom": 10.0, "centre_eV": -6.91, "lower_mark_eV": -8.3, "upper_mark_eV": -5.1}, "C 2p": {"electrons_per_atom": 1.4, "centre_eV": -6.79, "lower_mark_eV": -7.9, "upper_mark_eV": -4.7}, "O 2p": {"electrons_per_atom": 4.9, "centre_eV": -4.07, "lower_mark_eV": -8.3, "upper_mark_eV": -0.8}}, "shares_within_0.3_eV_of_the_valence_band_top_percent": {"O 2p": 54, "Ag 4d": 43, "Cd 4d": 1, "the rest": 2}, "shares_within_0.3_eV_of_the_conduction_band_bottom_percent": {"C 2p": 4, "O 2p": 4, "the rest": 91}, "shares_of_the_highest_filled_state_percent": {"O 2p": 64, "Ag 4d": 33, "Cd 4d": 2, "the rest": 1}, "shares_of_the_lowest_empty_state_percent": {"C 2p": 3, "O 2p": 2, "the rest": 95}}, "structure": {"cell": {"a": 5.118, "c": 17.709}, "sites": [["Ag", "6c", 0, 0, 0.1933], ["Cd", "3a", 0, 0, 0], ["C", "6c", 0, 0, 0.4108], ["O", "18f", 0.0441, 0.2707, 0.5882]], "relaxed_in": "r²SCAN", "starting_structure": "a calculated one, made by putting other elements into a structure from the Materials Project or the Crystallography Open Database and relaxing it with the learned potential PET-OMat"}, "ground_state": {"method": "r²SCAN", "program": "our DFT code", "energy_above_hull_meV_per_atom": 37, "magnetic_order": "none"}, "notes_on_the_results": {"notes": ["The rest of the states lies in shells that aren't named, such as most elements' outer s, or in no orbital, as between the atoms. At the conduction-band bottom it is so large that the named shells are a poor description. Most metals' empty p shells aren't projected on, so their neighbours' counts and shares take in part of that weight."]}, "run_times": {"this_property": ["Our DFT code, r²SCAN single point with density of states (11 atoms, 6×6×6 k-mesh, 13×13×13 k-mesh for the density of states): 24 s on 16 vCPUs (Intel Xeon)."]}}